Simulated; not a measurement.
{"formula": "HgVTeO6", "space_group": "C2/c", "property": "band gap and magnetic moments under pressure", "method": {"name": "r²SCAN, from cells of slightly less and more volume with the shape and atoms relaxed, at 0 K", "program": "dft", "known_error": "In our tests of r²SCAN on nine mostly stiff crystals without moments, the gap's dE/d ln V was on average 1.0 eV from the measured one and its dE/dP 7 meV per GPa, though a soft crystal's error per GPa can be many times that, and those tests say nothing of a magnet's slopes."}, "notes": ["The slopes leave out spin–orbit coupling, which can change them.", "The remaining notes are on the crystal's structure and ground state.", "r²SCAN can choose the wrong magnetic order, or give one to a crystal that really has none."], "caution": "Some of these results are doubtful; see the notes after them.", "values": {"gap_slope_with_pressure_meV_per_GPa": -14.2, "gap_slope_with_log_volume_eV": 0.69, "least_direct_gap_slope_with_log_volume_eV": 0.75, "log_moment_slope_with_log_volume": 0.12, "hydrostatic_bulk_modulus_GPa": 48.4}, "structure": {"cell": {"a": 5.091, "b": 9.212, "c": 10.275, "beta": 96.82}, "sites": [["Hg", "4a", 0, 0, 0], ["V", "4e", 0, 0.3034, 0.25], ["Te", "4e", 0, 0.6184, 0.25], ["O", "8f", 0.0996, 0.4554, 0.1463], ["O", "8f", 0.1688, 0.144, 0.138], ["O", "8f", 0.1792, 0.2403, 0.6531]], "relaxed_in": "r²SCAN", "starting_structure": "a calculated one from the Alexandria database"}, "ground_state": {"method": "r²SCAN", "program": "dft", "energy_above_hull_meV_per_atom": 28, "band_gap_eV": 0.94, "band_gap_with_spin_orbit_eV": 0.93, "magnetic_order": "antiferromagnetic"}, "notes_on_the_results": {"notes": ["With 2% less and more volume (steps of 0.02 in ln V), and the shape and atoms relaxed, in the same magnetic order, the pressure changes by +1.06 and −0.88 GPa, which is a bulk modulus of 48.4 GPa. Each 1% of volume changes a by 0.11%, b by 0.14% and c by 0.80%, and the angles too.", "The r²SCAN gap changes by −15 meV when squeezed and by +13 meV when stretched, so dE/d ln V is 0.69 eV and dE/dP is −14.2 meV per GPa.", "The least direct gap changes by −16 meV when squeezed and by +14 meV when stretched, so its dE/d ln V is 0.75 eV and its dE/dP is −15.6 meV per GPa.", "The integral of the spin density's size, which is 0.14 μB per atom, changes by −0.27% when squeezed and by +0.23% when stretched, so d ln m/d ln V is 0.12.", "A slope of under 1 eV in the volume is within the method's error, so even its sign is unsure.", "The remaining notes are on the crystal's structure and ground state.", "The crystal's relaxation began in space group P-31c with 18 atoms in the primitive cell, and didn't keep that symmetry.", "Without a U, the gap in r²SCAN of a compound with moments on an open d shell can be several times too narrow."]}, "run_times": {"this_property": ["r²SCAN relaxation in a fixed cell, 9 runs (36 atoms, 90 k-points, spin-polarised): from 46 s (1 step) to 3.4 min (7 steps) on 16 vCPUs, summing to 15 min.", "r²SCAN single point with band energies, 3 runs (36 atoms, 90 k-points, bands at 58 k-points, spin-polarised): 60 to 92 s each on 16 vCPUs (Intel Xeon), summing to 3.6 min.", "Together these used 5.0 vCPU-hours."]}}